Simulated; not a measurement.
{"title": "AsH₃(g) → AsH₂* + H*, at the two atoms of one dimer (bare Si and bare Si) on Si(001)-2×1, strained by −3.0% in its plane", "sort": "dissociative adsorption", "process": "epitaxy on Si from the vapour, or its doping, pretreatment or contamination", "equation": "AsH₃(g) → AsH₂* + H*", "surface": "Si(001)-2×1, strained by −3.0% in its plane: rows of dimers, eight to a cell. It is clean. The site is the two atoms of one dimer (Si and Si), which are bare. In the equation, * marks a group on the surface.", "molecules": ["arsine"], "series": [{"series": "dissociative adsorption, as the strain changes (reaction: AsH₃(g) → AsH₂* + H*; crystal: Si; face: (001)-2×1; cover of the other sites: none; at the two atoms of one dimer (bare Si and bare Si))", "what_changes": "the strain", "here": "strained by −3.0% in its plane"}, {"series": "dissociative adsorption, as the reaction changes (crystal: Si; face: (001)-2×1; cover of the other sites: none; strain: strained by −3.0% in its plane; at the two atoms of one dimer (bare Si and bare Si))", "what_changes": "the reaction", "here": "AsH₃(g) → AsH₂* + H*"}, {"series": "dissociative adsorption, as the crystal changes (reaction: AsH₃(g) → AsH₂* + H*; face: (001)-2×1; cover of the other sites: none; site: the two atoms of one dimer; strain: strained by −3.0% in its plane)", "what_changes": "the crystal", "here": "Si, at the two atoms of one dimer (bare Si and bare Si)"}], "method": {"slab": "The slab has 7 atomic layers, and was built, before its strain, at the bulk's r²SCAN+rVV10 lattice constants. Its lowest two layers are held, as is the underside's ending of H. The top's reconstruction and cover were chosen, and weren't tested against others. For this record DFT relaxed all but the 64 held atoms of the slab's 144 (Si₁₁₂H₃₂), in a periodic cell of 14.91 by 14.91 Å at 90° (2.22 nm²) that is 25 Å high.", "dft": "Plane-wave PAW DFT in our DFT code, with a cutoff of 510 eV (around which the plane waves fade out), the single k-point (0.25, 0.25), Gaussian smearing of 0.02 eV and a dipole correction. Each gas is one molecule in a box, at the same cutoff. Structures were converged on r²SCAN+rVV10's own forces, to 0.03 eV/Å unless a doubt says otherwise, by our optimiser, in which a learned potential only chooses the next point. Each energy is then a single point with a search for lower electronic states, magnetic ones included. The values in HSE06-D3(BJ), rev-vdW-DF2 and RPBE are such single points on r²SCAN+rVV10's structures, and not those methods' own minima or saddles. RPBE has no dispersion term, so can put a state that dispersion binds, as it does a large adsorbed molecule, far too high.", "search": "Paths were searched with the potential PET-MAD (PET-MAD-S 1.6, learned from r²SCAN without spin), with D3(BJ) added. From 2 choices of reacting atoms it relaxed 212 poses with the bonds half made, tried to climb from 22 of them to saddles, and drove the bonds from 20 other starts, and found 30 paths, repeats included. Some of those tries were on this slab with its other bare atoms of group IV capped by H, since the potential can let them catch the fragments. A saddle from there was only a first guess on the bare slab. 3 of the lowest paths were then tried in DFT. The record gives one that runs downhill from the gas if there is one, and otherwise the lowest, preferring those without side reactions. Each saddle has a negative curvature in DFT, and was followed down on both sides. A lower path, or another reaction altogether, may exist. Any barrier between the gas and the path's start wasn't searched for in DFT.", "zero_point_terms": "They are harmonic, from the vibrations of 10 atoms at and around the reacting bonds, with all the others held. Each is for r²SCAN+rVV10's own states, and needn't suit a method whose value is between others.", "warnings": "The optimiser's points go through the program's interface for dynamics, which can warn of a trajectory's energy whenever the search jumps to an unrelated structure. A real change of electronic state at a given structure shows against its single point, and is then listed as a doubt."}, "known_errors": ["This sort of step missed our check against measurements. Against 3 measured activation energies of hydrides' and HCl's sticking on Si(001) and Ge(001), with zero-point terms added and the lowest of our mechanisms for each, r²SCAN+rVV10 was off by 0.33 eV on average (98% of their mean size), and too low in each. On the same structures the error was 0.26 eV (77%) in HSE06-D3(BJ), 0.21 eV (62%) in rev-vdW-DF2, 0.19 eV (57%) in RPBE. An apparent activation energy of sticking is only a rough measure of the saddle's energy from the gas.", "In 94 random steps of this kind, a second search with two to four times the tries found a path more than 0.1 eV lower, or one with no barrier, in 6, where barriers averaged 1.0 eV. Six slower ones hadn't ended, and neither search can find a mechanism that wasn't among its routes.", "On our structures, mostly of non-metals, VASP's single points repeated 133 of r²SCAN+rVV10's barriers to 0.008 eV on average (1% of their mean size), and 159 reaction energies to 0.012 eV (1%). A finer k-mesh moved such values by under 0.01 eV on average (under 1%), and by 0.17 eV at most.", "Energies are electronic ones, extrapolated to no smearing, with no zero-point, thermal or entropy terms and no spin–orbit coupling. They hold for this slab and coverage, and the slab's size wasn't varied for this case."], "reacting_bonds": {"site_and_mechanism": "AsH₂ goes to a surface Si atom and H to the other", "bonds_to_form": ["As145–Si12", "H146–Si11"], "bonds_to_break": ["As145–H146"]}, "outcome": "One saddle was found on the path.", "values": [{"quantity": "barrier", "definition": "The energy of the saddle less that of the path's start.", "eV": {"r²SCAN+rVV10": 0.64, "HSE06-D3(BJ)": 0.73, "rev-vdW-DF2": 0.61, "RPBE": 0.58}, "agreement": "The slab's 3 methods with dispersion span 0.12 eV, or 19% of r²SCAN+rVV10's value.", "zero_point_term_to_add_eV": {"r²SCAN+rVV10": -0.08}}, {"quantity": "saddle's energy from the gas", "definition": "The energy of the saddle less that of the reactants apart. It's negative where the saddle lies below the gas's level.", "eV": {"r²SCAN+rVV10": -0.38, "HSE06-D3(BJ)": -0.52, "rev-vdW-DF2": -0.25, "RPBE": 0.18}, "agreement": "The slab's 3 methods with dispersion agree on the sign, and span 0.27 eV, or 71% of r²SCAN+rVV10's value. RPBE, without dispersion, has the opposite sign to r²SCAN+rVV10.", "zero_point_term_to_add_eV": {"r²SCAN+rVV10": -0.01}}, {"quantity": "reverse barrier", "definition": "The energy of the saddle less that of the path's end.", "eV": {"r²SCAN+rVV10": 2.08, "HSE06-D3(BJ)": 2.04, "rev-vdW-DF2": 1.97, "RPBE": 1.95}, "agreement": "The slab's 3 methods with dispersion span 0.11 eV, or 5% of r²SCAN+rVV10's value.", "zero_point_term_to_add_eV": {"r²SCAN+rVV10": -0.08}}, {"quantity": "adsorption energy", "definition": "The energy of the path's start less that of the reactants apart. It's negative where the gas binds. In that state Si12–As145 formed already, though none of the step's bonds has parted. Only places near the reacting sites were searched.", "eV": {"r²SCAN+rVV10": -1.02, "HSE06-D3(BJ)": -1.25, "rev-vdW-DF2": -0.85, "RPBE": -0.4}, "agreement": "The slab's 3 methods with dispersion agree on the sign, and span 0.40 eV, or 39% of r²SCAN+rVV10's value. RPBE, without dispersion, has the same sign as r²SCAN+rVV10.", "zero_point_term_to_add_eV": {"r²SCAN+rVV10": 0.07}}, {"quantity": "reaction energy", "definition": "The energy of the path's end less that of the reactants apart. It's negative where the step releases energy. The product is the minimum in which this path ends, and may not be the lowest.", "eV": {"r²SCAN+rVV10": -2.46, "HSE06-D3(BJ)": -2.56, "rev-vdW-DF2": -2.22, "RPBE": -1.77}, "agreement": "The slab's 3 methods with dispersion agree on the sign, and span 0.34 eV, or 14% of r²SCAN+rVV10's value. RPBE, without dispersion, has the same sign as r²SCAN+rVV10.", "zero_point_term_to_add_eV": {"r²SCAN+rVV10": 0.06}}], "rate_constants": {"about": "log₁₀ of rates in s⁻¹ over one saddle at one site, by harmonic transition-state theory. Each takes its method's energies, and r²SCAN+rVV10's quantum vibrations of the atoms that the zero-point terms cover, with those under 50 cm⁻¹ raised to that. The spread is that of the methods with dispersion. It isn't the whole error, since tunnelling, other paths, anharmonic motion and the other atoms' entropy are left out. None is given where a barrier is too low for the theory, or from a molecule that the method binds by under 3kT. They haven't been checked against measurements, and aren't rates of growth or etching.", "tables": [{"of": "From the gas over the saddle. It's for a free site and an ideal gas at 1 Torr, and holds while adsorbed molecules mostly desorb again. None is given where they would mostly fill the site.", "rates": [{"celsius": 400, "log10_per_second": {"r²SCAN+rVV10": null, "HSE06-D3(BJ)": null, "rev-vdW-DF2": 3.9, "RPBE": 0.7}}, {"celsius": 600, "log10_per_second": {"r²SCAN+rVV10": 4.4, "HSE06-D3(BJ)": null, "rev-vdW-DF2": 3.6, "RPBE": 1.1}}, {"celsius": 800, "log10_per_second": {"r²SCAN+rVV10": 4.1, "HSE06-D3(BJ)": null, "rev-vdW-DF2": 3.5, "RPBE": 1.4}}, {"celsius": 1000, "log10_per_second": {"r²SCAN+rVV10": 3.9, "HSE06-D3(BJ)": 4.5, "rev-vdW-DF2": 3.4, "RPBE": 1.7}, "spread_in_decades": 1.1}]}, {"of": "From the path's start over the saddle. The molecule can desorb instead, so this doesn't rank gases by how readily they react.", "rates": [{"celsius": 400, "log10_per_second": {"r²SCAN+rVV10": 8.4, "HSE06-D3(BJ)": 7.7, "rev-vdW-DF2": 8.6, "RPBE": 8.8}, "spread_in_decades": 0.9}, {"celsius": 600, "log10_per_second": {"r²SCAN+rVV10": 9.4, "HSE06-D3(BJ)": 8.8, "rev-vdW-DF2": 9.5, "RPBE": 9.7}, "spread_in_decades": 0.7}, {"celsius": 800, "log10_per_second": {"r²SCAN+rVV10": 10.0, "HSE06-D3(BJ)": 9.6, "rev-vdW-DF2": 10.1, "RPBE": 10.3}, "spread_in_decades": 0.5}, {"celsius": 1000, "log10_per_second": {"r²SCAN+rVV10": 10.4, "HSE06-D3(BJ)": 10.1, "rev-vdW-DF2": 10.6, "RPBE": null}, "spread_in_decades": 0.5}]}, {"of": "Backwards from the path's end over the saddle.", "rates": [{"celsius": 400, "log10_per_second": {"r²SCAN+rVV10": -2.1, "HSE06-D3(BJ)": -1.9, "rev-vdW-DF2": -1.3, "RPBE": -1.1}, "spread_in_decades": 0.8}, {"celsius": 600, "log10_per_second": {"r²SCAN+rVV10": 1.4, "HSE06-D3(BJ)": 1.6, "rev-vdW-DF2": 2.0, "RPBE": 2.1}, "spread_in_decades": 0.6}, {"celsius": 800, "log10_per_second": {"r²SCAN+rVV10": 3.6, "HSE06-D3(BJ)": 3.7, "rev-vdW-DF2": 4.1, "RPBE": 4.2}, "spread_in_decades": 0.5}, {"celsius": 1000, "log10_per_second": {"r²SCAN+rVV10": 5.1, "HSE06-D3(BJ)": 5.2, "rev-vdW-DF2": 5.5, "RPBE": 5.6}, "spread_in_decades": 0.4}]}]}, "notes": ["HSE06-D3(BJ)'s values are less sure, since the program warned of the surface before the step, the path's start, the saddle and the path's end (dispersion reference change)."], "states": {"about": "All of these are r²SCAN+rVV10's, unless a key names another method. An atom's number is its place in the cell, and a bonded neighbour is any atom within about 1.3 times the sum of the covalent radii, which at a saddle can be a mere contact. Energies count from the surface before the step, with any arriving gas far away. An imaginary wavenumber is from DFT's curvature along a direction that the optimiser's model gave, so its size is a lower limit. Stiff vibrations are the harmonic ones above 1300 cm⁻¹, of the atoms around the reacting bonds alone. Bader's charges are left out where their basins were doubtful, and on a slab with covalent bonds between like atoms, where their signs can mislead. Löwdin's are on another scale, and are too positive by the electrons that their orbitals miss, as their mean shows. A slab's gap and edges are those of the whole thin slab at its k-points, surface states and underside included, so they aren't the material's own. Those points omit Γ, so they can overstate even the slab's gap, and serve only to compare states. Where a molecule has no bound empty level, its LUMO is a state of its box. The dipole is the whole cell's, and is positive where its positive end is on top.", "in_order": [{"state": "the surface before the step", "is": "a minimum", "bonded_neighbours_Å": {"Si11": "Si12 2.34, Si23 2.37, Si27 2.37", "Si12": "Si24 2.30, Si28 2.30, Si11 2.34"}, "loewdin_charges_e": {"Si11": -0.12, "Si12": 0.26, "mean of all atoms": 0.04}, "gap_eV": {"r²SCAN+rVV10": 0.88, "HSE06-D3(BJ)": 1.29}, "band_edges_from_the_vacuum_eV": {"r²SCAN+rVV10": {"highest_filled": -5.46, "lowest_empty": -4.58}, "HSE06-D3(BJ)": {"highest_filled": -5.64, "lowest_empty": -4.36}}, "dipole_e_Å": -0.28}, {"state": "the arriving gas", "is": "a molecule of AsH₃", "lengths_Å": {"As145–H146": 1.52}, "stiff_vibrations_per_cm": [2189, 2204, 2204], "bonded_neighbours_Å": {"As145": "H148 1.52, H147 1.52, H146 1.52", "H146": "As145 1.52"}, "loewdin_charges_e": {"As145": 0.09, "H146": 0.03, "mean of all atoms": 0.04}, "homo_lumo_gap_eV": {"r²SCAN+rVV10": 6.79, "HSE06-D3(BJ)": 6.85}}, {"state": "the path's start", "is": "a minimum", "energy_eV": -1.02, "lengths_Å": {"As145–Si12": 2.42, "H146–Si11": 4.3, "As145–H146": 1.5}, "stiff_vibrations_per_cm": [2055, 2259, 2279], "bonded_neighbours_Å": {"Si11": "Si27 2.37, Si23 2.38, Si12 2.42", "Si12": "Si28 2.33, Si24 2.33, Si11 2.42, As145 2.42", "As145": "H146 1.50, H147 1.50, H148 1.52, Si12 2.42", "H146": "As145 1.50"}, "loewdin_charges_e": {"Si11": -0.18, "Si12": 0.13, "As145": 0.43, "H146": 0.07, "mean of all atoms": 0.04}, "gap_eV": {"r²SCAN+rVV10": 0.88, "HSE06-D3(BJ)": 1.29}, "dipole_e_Å": 0.21}, {"state": "the saddle", "is": "a saddle", "energy_eV": -0.38, "lengths_Å": {"As145–Si12": 2.4, "H146–Si11": 2.11, "As145–H146": 1.65}, "angles_deg": {"H146–As145–Si12": 85, "As145–H146–Si11": 115}, "imaginary_wavenumber_per_cm": 866, "stiff_vibrations_per_cm": [1441, 2107, 2242], "bonded_neighbours_Å": {"Si11": "Si27 2.35, Si23 2.35, Si12 2.41", "Si12": "Si24 2.32, Si28 2.32, Si11 2.41, As145 2.40", "As145": "H147 1.50, H148 1.52, H146 1.65, Si12 2.40", "H146": "As145 1.65"}, "loewdin_charges_e": {"Si11": -0.15, "Si12": 0.11, "As145": 0.3, "H146": 0.06, "mean of all atoms": 0.04}, "gap_eV": {"r²SCAN+rVV10": 0.89, "HSE06-D3(BJ)": 1.28}, "dipole_e_Å": 0.14}, {"state": "the path's end", "is": "a minimum", "energy_eV": -2.46, "lengths_Å": {"As145–Si12": 2.38, "H146–Si11": 1.49, "As145–H146": 3.93}, "stiff_vibrations_per_cm": [2096, 2139, 2169], "bonded_neighbours_Å": {"Si11": "H146 1.49, Si27 2.33, Si23 2.33, Si12 2.39", "Si12": "Si24 2.33, Si28 2.34, Si11 2.39, As145 2.38", "As145": "H147 1.52, H148 1.53, Si12 2.38", "H146": "Si11 1.49"}, "loewdin_charges_e": {"Si11": 0.17, "Si12": 0.11, "As145": 0.03, "H146": -0.04, "mean of all atoms": 0.04}, "gap_eV": {"r²SCAN+rVV10": 0.9, "HSE06-D3(BJ)": 1.32}, "dipole_e_Å": -0.21}]}, "structures": {"about": "Positions in Å of the reacting groups and the atoms that hold them, with the vacuum along +z. The slab is periodic in its plane, so two bonded atoms may be printed a cell apart. The minima and saddles are r²SCAN+rVV10's.", "the path's start": "Si11 8.00 7.46 15.56; Si12 10.34 7.46 14.97; Si23 7.56 5.73 13.99; Si24 11.07 5.49 13.94; Si27 7.56 9.18 13.99; Si28 11.07 9.42 13.94; As145 11.58 7.47 17.04; H146 11.37 6.31 17.96; H147 11.35 8.63 17.97; H148 13.09 7.48 16.88", "the saddle": "Si11 8.10 7.45 15.41; Si12 10.47 7.45 14.98; Si23 7.55 5.68 13.96; Si24 11.09 5.47 13.94; Si27 7.53 9.23 13.97; Si28 11.09 9.44 13.97; As145 10.59 7.31 17.37; H146 8.96 7.06 17.30; H147 10.63 8.73 17.87; H148 11.70 6.68 18.19", "the path's end": "Si11 8.21 7.45 15.22; Si12 10.60 7.45 15.19; Si23 7.55 5.63 13.92; Si24 11.08 5.53 13.97; Si27 7.55 9.28 13.92; Si28 11.09 9.38 13.97; As145 11.43 7.32 17.42; H146 7.60 7.45 16.58; H147 11.44 8.84 17.55; H148 12.88 7.30 16.92"}, "run_times": ["relaxations with the learned potential PET-MAD and D3(BJ) (144 atoms): 42 s on 8 vCPUs (AMD EPYC).", "r²SCAN+rVV10 relaxation in our DFT code, with the learned potential PET-MAD choosing the steps, 4 runs (144 to 148 atoms): 58 to 116 s each on 16 vCPUs (AMD EPYC, Intel Xeon).", "r²SCAN+rVV10 single point in our DFT code, with a search for lower electronic states, 7 runs (144 to 148 atoms): 122 to 378 s each on 16 vCPUs (AMD EPYC, Intel Xeon).", "search for the step's paths with the learned potential PET-MAD and D3(BJ), 2 runs (148 to 162 atoms): 1,525 to 3,973 s each on 16 vCPUs (AMD EPYC).", "r²SCAN+rVV10 relaxation of a molecule in our DFT code, with the learned potential PET-MAD choosing the steps (4 atoms): 14 s on 8 vCPUs (AMD EPYC).", "r²SCAN+rVV10 single point of a molecule in our DFT code, with a search for lower electronic states (4 atoms): 15 s on 8 vCPUs (AMD EPYC).", "r²SCAN+rVV10 search for saddles and their ends in our DFT code, with the learned potential PET-MAD choosing the steps (148 atoms): 1,178 s on 16 vCPUs (Intel Xeon).", "rev-vdW-DF2 single point of a molecule in our DFT code, with a search for lower electronic states (4 atoms): 11 s on 8 vCPUs (AMD EPYC).", "RPBE single point of a molecule in our DFT code, with a search for lower electronic states (4 atoms): 7 s on 8 vCPUs (AMD EPYC).", "HSE06-D3(BJ) single point of a molecule in our DFT code, with a search for lower electronic states (4 atoms): 12 s on 8 vCPUs (AMD EPYC).", "rev-vdW-DF2 single point in our DFT code, with a search for lower electronic states (144 atoms): 62 s on 16 vCPUs (AMD EPYC).", "RPBE single point in our DFT code, with a search for lower electronic states (144 atoms): 66 s on 16 vCPUs (AMD EPYC).", "HSE06-D3(BJ) single point in our DFT code, with a search for lower electronic states (144 atoms): 20 s on one H200.", "rev-vdW-DF2 single points on 3 structures in our DFT code, with a search for lower electronic states (148 atoms): 277 s on 16 vCPUs (AMD EPYC).", "RPBE single points on 3 structures in our DFT code, with a search for lower electronic states (148 atoms): 244 s on 16 vCPUs (AMD EPYC).", "HSE06-D3(BJ) single points on 3 structures in our DFT code, with a search for lower electronic states (148 atoms): 66 s on one H200.", "r²SCAN+rVV10 force constants by finite differences in our DFT code, 4 runs (144 to 148 atoms): 403 to 993 s each on 16 vCPUs (AMD EPYC).", "r²SCAN+rVV10 force constants by finite differences in our DFT code (4 atoms): 38 s on 8 vCPUs (AMD EPYC)."]}